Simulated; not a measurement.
{"formula": "NiMn2O4", "space_group": "Imma", "property": "magnetic ordering temperature, exchange couplings and magnons", "method": {"name": "r²SCAN linear response, with a classical Monte Carlo", "program": "The DFT code and UppASD 6.0.2"}, "notes": ["These values belong to the calculated collinear order, which may well not be the real one, and another order would have others.", "The spins are turned slightly, with all the electrons free to relax, and the energy is mapped on E = −Σ J e·e over pairs of unit vectors, so a positive J favours parallel spins.", "The response leaves out the U with which the crystal was relaxed.", "The model leaves out anisotropy, which can hold a collinear order against a small gain.", "The Curie–Weiss temperature is much rougher than an ordering temperature, and can have the wrong sign where couplings compete.", "A coupling's neighbours are the number of such pairs that an atom of its first site has, on average.", "An element's sites are numbered as they come in the structure.", "The remaining notes are on the crystal's structure and ground state.", "In our tests on oxides, the gap in r²SCAN with a U missed measured ones by 0.5 eV on average, and was about as often too wide as too narrow.", "r²SCAN+U can choose the wrong magnetic order, or give one to a crystal that really has none."], "caution": "Some of these results are doubtful; see the notes after them.", "structure": {"cell": {"a": 5.885, "b": 5.921, "c": 8.516}, "sites": [["Ni", "4a", 0, 0, 0], ["Mn", "4c", 0.25, 0.25, 0.25], ["Mn", "4e", 0, 0.25, 0.6149], ["O", "8h", 0, 0.0324, 0.2468], ["O", "8i", 0.2329, 0.25, 0.027]], "relaxed_in": "r²SCAN+U (U = 2.4 eV on Ni and 1.7 eV on Mn)", "starting_structure": "a calculated one from the Materials Project"}, "values": {"curie_temperature_K": null, "mean_field_temperature_K": null, "curie_weiss_temperature_K": -248, "model_keeps_the_order": false, "magnon_bandwidth_meV": null, "mean_spins_with_what_they_induce_μB": {"Ni": 1.91, "Mn1": 3.23, "Mn2": 4.68}, "chief_couplings": [{"pair": "Mn1–Mn1", "distance_Å": 2.94, "neighbours": 2, "spins": "parallel", "J_meV": 10.1}, {"pair": "Ni–Ni", "distance_Å": 2.96, "neighbours": 2, "spins": "parallel", "J_meV": 3.5}, {"pair": "Ni–Mn1", "distance_Å": 2.98, "neighbours": 4, "spins": "opposed", "J_meV": -8.7}, {"pair": "Ni–Mn2", "distance_Å": 3.44, "neighbours": 4, "spins": "opposed", "J_meV": -10.7}, {"pair": "Ni–Mn2", "distance_Å": 3.6, "neighbours": 2, "spins": "opposed", "J_meV": -9.7}, {"pair": "Mn1–Mn2", "distance_Å": 3.44, "neighbours": 2, "spins": "parallel", "J_meV": -10.3}, {"pair": "Mn1–Mn2", "distance_Å": 3.5, "neighbours": 4, "spins": "parallel", "J_meV": 0.8}, {"pair": "Mn2–Mn2", "distance_Å": 3.55, "neighbours": 2, "spins": "parallel", "J_meV": -2.5}, {"pair": "Mn2–Mn2", "distance_Å": 3.74, "neighbours": 2, "spins": "parallel", "J_meV": -3.5}]}, "measured": ["Measured on NiMn2O4 (Fd-3m): Curie-Weiss temperature -392 K."], "ground_state": {"method": "r²SCAN+U", "program": "dft", "energy_above_hull_meV_per_atom": 17, "magnetic_order": "ferrimagnetic"}, "notes_on_the_results": {"notes": ["In this calculation it is an insulator.", "All of one atom's couplings add up to: Ni +98.8, Mn1 +34.7, Mn2 +28.7 meV. In such a sum each counts as positive where it favours this order. The model fades them out between 7 and 14 Å, and each sum is of the faded ones, though the chief couplings are given whole. In the model, parallel spins lie 66 meV per spin above this order, with the structure held.", "Cooled in UppASD, the model ends in a spiral or canted state, 1.3 meV per spin below this order. That gain is 4.5% of the cooled state's energy. In that state the Ni–Mn2 pairs at 3.44 Å that are opposed in this order have a mean cosine of −0.62, and the Mn1–Mn2 pairs at 3.44 Å that are parallel in this order have a mean cosine of +0.15.", "In a classical Monte Carlo (UppASD) the cooled state orders at 141 K, against 239 K in mean field. Since that state isn't the collinear order that was calculated, neither of its temperatures is given as a value. Couplings from small turns may not hold so far from the calculated order, so they suggest only that turning some spins would lower it. In a ferrimagnet the Curie–Weiss temperature describes only the susceptibility far above the transition, and says little about the transition itself.", "The response is on a k-mesh of 216 points, with a smearing of 0.05 eV.", "With the same couplings, quantum spins that all had one S would have mean-field and Curie–Weiss temperatures (S + 1)/S times as large as these classical ones. But the model's moments differ in size, and if the real spins do too, no such factor holds.", "For Cr, Mn, Fe and Ni, r²SCAN's couplings are usually too strong (judging by Alaei et al., arXiv:2504.15764). Classical spins order too low, which partly hides that in the temperature.", "The remaining notes are on the crystal's structure and ground state.", "The crystal lies 17 meV per atom above another structure of this formula, one built by analogy with a form of NiAl₂O₄, in space group P4_122."]}, "run_times": {"this_property": ["r²SCAN single point (14 atoms, 5×5×5 k-mesh, spin-polarised, light settings): 7 s on 4 vCPUs (AMD EPYC).", "r²SCAN single point with exchange couplings (14 atoms, 6×6×6 k-mesh, spin-polarised): 3.5 min on 16 vCPUs (Intel Xeon).", "UppASD, classical Heisenberg Monte Carlo temperature scan with the model's ground state (6 spins and 1,430 couplings per cell, supercells of some thousands of spins): 7.8 min on 2 vCPUs (Intel Xeon).", "Together these used 72 vCPU-minutes."]}}